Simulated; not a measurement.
{"formula": "Zr4MnFe3", "space_group": "P4/mmm", "property": "Bader charges", "method": {"name": "r²SCAN, with Bader's analysis of the density", "program": "our DFT code", "known_error": "In our tests on over 100 crystals, our DFT code's and VASP's mean charges of an element differed by 0.01 e in the median, and by about 0.3 e at most, in perchlorates, where our DFT code's match a calculation with all the electrons."}, "notes": ["Sites are numbered by element in the order of the structure's list, and are given only where an element's atoms differ by 0.05 e or more.", "A Bader charge is not an oxidation state: in a salt it's usually smaller, and in an alloy it also counts how the atoms share the space.", "Our own script averages the atoms' charges, and gives any maximum of the density on a bond between two like atoms of a non-metal or metalloid to those atoms.", "Electrons between the atoms, as in an electride, count as an atom's unless the density has a maximum there.", "The remaining notes are on the crystal's structure and ground state.", "r²SCAN puts the magnetic metals Cr, Fe and Co too low in energy beside many of their compounds, so one that has been made can seem unstable, most of all where that element is among its competing phases.", "r²SCAN can give a metal moments that are too large, or that the real one lacks, and can choose the wrong order."], "structure": {"cell": {"a": 3.231, "c": 13.125}, "sites": [["Zr", "2g", 0, 0, 0.1371], ["Zr", "2g", 0, 0, 0.3785], ["Mn", "1c", 0.5, 0.5, 0], ["Fe", "1d", 0.5, 0.5, 0.5], ["Fe", "2h", 0.5, 0.5, 0.2527]], "relaxed_in": "r²SCAN", "starting_structure": "a guess, made by putting other elements into a known structure and scaling its cell"}, "values": {"mean_charges_e": {"Zr": 1.15, "Mn": -0.85, "Fe": -1.25}, "charges_of_unlike_sites_e": {"Zr1": 1.09, "Zr2": 1.21}, "mean_basin_volumes_Å3": {"Zr": 15.3, "Mn": 19.8, "Fe": 18.6}}, "ground_state": {"method": "r²SCAN", "program": "our DFT code", "energy_above_hull_meV_per_atom": 120, "magnetic_order": "ferrimagnetic"}, "run_times": {"this_property": ["Our DFT code, r²SCAN single point with Bader charges (8 atoms, 768 k-points, spin-polarised): 1.8 min on 4 vCPUs (AMD EPYC)."]}}